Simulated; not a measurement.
{"formula": "Mg3Pd2In", "space_group": "P4/mmm", "property": "Bader charges", "method": {"name": "r²SCAN, with Bader's analysis of the density", "program": "our DFT code", "known_error": "In our tests on over 100 crystals, our DFT code's and VASP's mean charges of an element differed by 0.01 e in the median, and by about 0.3 e at most, in perchlorates, where our DFT code's match a calculation with all the electrons."}, "notes": ["A Bader charge is not an oxidation state: in a salt it's usually smaller, and in an alloy it also counts how the atoms share the space.", "Our own script averages the atoms' charges, and gives any maximum of the density on a bond between two like atoms of a non-metal or metalloid to those atoms.", "Electrons between the atoms, as in an electride, count as an atom's unless the density has a maximum there."], "structure": {"cell": {"a": 3.098, "c": 11.193}, "sites": [["Mg", "1a", 0, 0, 0], ["Mg", "2g", 0, 0, 0.293], ["Pd", "2h", 0.5, 0.5, 0.1485], ["In", "1d", 0.5, 0.5, 0.5]], "relaxed_in": "r²SCAN", "starting_structure": "a calculated one from the Alexandria database"}, "values": {"mean_charges_e": {"Mg": 1.55, "Pd": -1.82, "In": -1.02}, "mean_basin_volumes_Å3": {"Mg": 6.1, "Pd": 28.2, "In": 32.7}}, "ground_state": {"method": "r²SCAN", "program": "our DFT code", "energy_above_hull_meV_per_atom": 1, "magnetic_order": "none"}, "run_times": {"this_property": ["Our DFT code, r²SCAN single point with Bader charges (6 atoms, 768 k-points): 13 s on 4 vCPUs (AMD EPYC)."]}}